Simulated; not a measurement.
{"formula": "Ca3Mg2Ag4", "space_group": "C2/m", "property": "electric field gradients and quadrupole couplings", "method": {"name": "r²SCAN", "program": "dft", "known_error": "In our tests on 74 crystals, 83 quadrupole couplings of various elements lay typically 10% from the measured ones, and within 25% four times in five, though small ones can be far off."}, "notes": ["The gradients are for atoms at rest. Vzz is the tensor's principal value of largest size. A coupling is the size of eQVzz/h, for the isotope's tabulated quadrupole moment Q (Stone, IAEA, INDC(NDS)-0833, 2021). A site's number counts its element's sites in the structure's order."], "caution": "Some of these results are doubtful; see the notes after them.", "values": {"sites": {"Ca1": {"Vzz_1e21_V_per_m2": -1.84, "asymmetry": 0.61, "isotope": "43Ca", "quadrupole_coupling_size_MHz": 1.81, "highest_NQR_line_MHz": 0.374}, "Ca2": {"Vzz_1e21_V_per_m2": -1.14, "asymmetry": 0.15, "isotope": "43Ca", "quadrupole_coupling_size_MHz": 1.13, "highest_NQR_line_MHz": 0.241}, "Mg": {"Vzz_1e21_V_per_m2": 2.05, "asymmetry": 0.02, "Vzz_axis": "at 83° to its shortest bond (to Ag)", "isotope": "25Mg", "quadrupole_coupling_size_MHz": 9.88, "highest_NQR_line_MHz": 2.96}, "Ag1": {"Vzz_1e21_V_per_m2": 8.39, "asymmetry": 0.91}, "Ag2": {"Vzz_1e21_V_per_m2": 5.98, "asymmetry": 0.28}}}, "structure": {"cell": {"a": 10.74, "b": 4.584, "c": 9.203, "beta": 96.74}, "sites": [["Ca", "2a", 0, 0, 0], ["Ca", "4i", 0.3738, 0, 0.6134], ["Mg", "4i", 0.3203, 0, 0.2206], ["Ag", "4i", 0.0835, 0, 0.6315], ["Ag", "4i", 0.2765, 0, 0.9153]], "relaxed_in": "r²SCAN", "starting_structure": "a calculated one from the Alexandria database"}, "ground_state": {"method": "r²SCAN", "program": "dft", "energy_above_hull_meV_per_atom": 28, "magnetic_order": "none"}, "notes_on_the_results": {"notes": ["At Ca1, Ca2, Ag1 and Ag2, a coarser mesh of k-points may change the gradient by up to a quarter, or by 0.04 × 10²¹ V/m² where it is small.", "Where the asymmetry is near 1, Vzz's sign and axis say little."]}, "run_times": {"this_property": ["r²SCAN single point with electric field gradients, 2 runs (9 atoms): 16 s (784 k-points) and 40 s (1,920 k-points) on 16 vCPUs (AMD EPYC)."]}}